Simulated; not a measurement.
{"film": "amorphous MgAl₂O₄", "guest": "Rh", "method": "Plane-wave PAW DFT in our DFT code, at Γ, in fixed periodic cells with one added atom of the guest. Many starts were proposed by a learned potential, and r²SCAN found every structure here, with a cutoff of 330 eV, coarse grids and a held total spin. Energies are single points at those structures, with a free spin and the program's search for lower electronic states, in r²SCAN, r²SCAN+rVV10 and PBEsol at 570 eV, and in HSE06 and DD-PBE0 at 510 eV. (The cutoffs are smooth, and the program's warnings quote their upper ends, 10% higher.) Another method may prefer another site, spin or path than r²SCAN's. DD-PBE0 is PBE0 with 1/ε∞ of exact exchange, here 0.36. A full shell with a wide gap was tested for a magnetic state only in r²SCAN. There is no spin–orbit coupling, and no thermal or zero-point term. A cell's highest filled and lowest empty Kohn–Sham levels are given where they lie at the guest, shifted for its images, which can put them outside the gap.", "cells": "The film is modelled by 6 periodic cells, with no surface, which were chosen from 8 for a low energy and a wide gap. First the learned potential PET-MAD-S 1.6 quenched them from the melt at a median rate of about 60 K/ps, with springs to keep hot anions from pairing. r²SCAN, in an earlier build of our DFT code, then aged each by keeping whichever of over 100 local disturbances lowered it, and r²SCAN+rVV10 relaxed it to zero stress. This record uses 2 of them.", "check_against_measurements": "We found no measured energy of solution or charge level to check these against. Ten ions' bonds in silica, two silicate glasses and As₂Se₃ were a mean of 3.7% from those in X-ray absorption, and mostly too long, which missed our mark of 3%. The measured ions have compensating charges nearby, which these lack, and six are in a glass of another composition.", "known_errors": "Cells scatter by a median 0.14 eV, and in 10 trials another seed's first search moved the stablest energy by a mean of 0.15 eV (each about 6% of a typical one), and at worst by 0.65 eV. In cells four times as large, 9 energies at charge +1 moved by a mean of 0.02 eV (about 1%), 16 at +2 by 0.10 eV (2%), and 10 at higher charges by 0.25 eV (5%), and at worst by 0.53 eV. About a tenth of charged sites have a potential that is centred away from the guest, and can be further off. VASP's r²SCAN, at the same structures, differed from 21 energies of solution by a mean of 0.04 eV (1.5%). A search twice as hard found a site over 0.1 eV lower for 16 of 81 charges, and ended that much higher for 3. Real films have rarer and deeper sites, and other defects, than a few small cells do, and their density may differ.", "film_alone": {"atoms_in_a_cell": {"Al": 30, "Mg": 15, "O": 60}, "density_g_per_cm3": 3.11, "r²SCAN_permittivity_at_Γ_as_a_median_of_three_cells": {"static": 8.49, "optical": 2.79}, "gap_at_Γ_eV": {"r²SCAN": 4.29, "r²SCAN+rVV10": 4.22, "PBEsol": 3.54, "HSE06": 5.33, "DD-PBE0": 7.17}}, "definitions": "An energy of solution is that of moving one atom from its own crystal (fcc Rh, relaxed in each semilocal method on a dense mesh), or from the vacuum, to the lowest site found in a cell. Any electrons go to or from the middle of that method's gap. A real contact sets another Fermi level, and each eV higher adds the charge × 1 eV, so a negative energy needn't mean that the metal dissolves. A charge is the whole cell's, and needn't be the guest's oxidation state. Its images are corrected by Kumagai and Oba's scheme. Charges from −1 to +3 were tried. A learned potential relaxed over 100 starts in a cell, in its voids and its bonds, and at each charge r²SCAN relaxed the lowest few and some others. In cell 1 r²SCAN also started from low sites found there for Ti, W and Ir. In cell 2 r²SCAN also started from low sites found there for W, Mo and Zn. The guest replaces no atom, so a slow reaction with the film could end lower. A charge has values only if r²SCAN leaves no loose electron, hole or spin in the film in at least half of the cells, though the film's own bonds may take up or give a pair of electrons. A level under 0 or over the gap lies in a band. Two of the film's atoms count as bonded up to 0.33 Å over their covalent radii's sum, unless both are Si, Ge, B or P and they share two or more N, O or C neighbours. A bond is listed as broken or made only if their distance also changes by over 0.5 Å, and a metal's contacts with metals, Si or Ge aren't listed.", "stablest_charge_at_mid-gap": {"r²SCAN": "+1", "r²SCAN+rVV10": "+1", "PBEsol": "0", "HSE06": "+1", "DD-PBE0": "+1"}, "its_mean_energy_of_solution_eV": {"from_its_crystal": {"r²SCAN": 3.02, "r²SCAN+rVV10": 2.92, "PBEsol": 3.49}, "from_the_free_atom": {"r²SCAN": -2.39, "r²SCAN+rVV10": -2.86, "PBEsol": -3.18, "HSE06": -2.11, "DD-PBE0": -2.27}}, "references'_moments_μB": {"the_free_atom": 3.0}, "mean_charge_levels_over_the_valence_edge_eV": {"r²SCAN": {"+3/+2": 1.12, "+2/+1": 1.47, "+1/0": 2.52, "0/−1": 2.81}, "r²SCAN+rVV10": {"+3/+2": 1.14, "+2/+1": 1.48, "+1/0": 2.51, "0/−1": 2.79}, "PBEsol": {"+3/+2": 1.32, "+2/0": 1.66, "0/−1": 2.21}, "HSE06": {"+3/+2": 1.85, "+2/+1": 2.29, "+1/0": 3.4, "0/−1": 3.71}, "DD-PBE0": {"+3/+2": 2.77, "+2/+1": 3.25, "+1/0": 4.7, "0/−1": 4.95}}, "methods_agree_on": {"the_stablest_charge": false, "the_sign_from_its_crystal": true, "the_sign_from_the_free_atom": true}, "by_charge": {"−1": {"mean_from_its_crystal_eV": {"r²SCAN": 4.05, "r²SCAN+rVV10": 4.01, "PBEsol": 3.93}, "mean_from_the_free_atom_eV": {"r²SCAN": -1.36, "r²SCAN+rVV10": -1.78, "PBEsol": -2.74, "HSE06": -0.33, "DD-PBE0": 0.22}, "r²SCAN_lowest_sites": {"cell 1": {"from_its_crystal_eV": 4.21, "charge_correction_in_that_eV": 0.18, "film's_bonds_changed": {"broken": {"Al–O": 2}, "made": {"Al–O": 2, "Mg–O": 4}}, "neighbours_Å": "O 2.13, O 2.15, Al 2.37, O 2.48, Mg 2.58, Mg 2.79", "guest's_Bader_charge_e": -0.9, "cell's_moment_μB": 0, "highest_filled_level": {"over_the_film's_valence_edge_eV": 2.26, "share_on_the_guest": 0.74}, "atoms_within_3.6_Å_of_the_guest_xyz": "O 1.81 -1.12 -0.04; O -1.61 1.42 -0.02; Al -1.47 -1.29 1.35; O 0.53 1.78 -1.63; Mg 1.56 -0.32 2.03; Al 0.74 -2.51 -0.43; Mg 1.95 1.99 -0.17; O -1.81 -0.36 -2.20; O 1.19 -0.89 -2.61; Al -2.01 1.47 1.70; Al -2.50 1.08 -1.55; Al 0.52 0.73 -3.04; Al 2.68 -0.73 -1.58; O -2.48 -2.03 0.09; O 1.96 1.70 1.95; Al -0.78 3.07 -0.87; O 0.29 3.26 0.55; O -0.57 -2.77 -1.75; O -2.68 -0.09 2.02; O -0.80 1.82 2.90; Al 0.55 2.75 2.20; Al -2.36 -2.07 -1.70"}, "cell 2": {"from_its_crystal_eV": 3.89, "charge_correction_in_that_eV": 0.21, "film's_bonds_changed": {"made": {"Mg–O": 1}}, "neighbours_Å": "O 2.07, O 2.10, Al 2.33, O 2.37, Al 2.57, Al 2.72, Al 3.19", "guest's_Bader_charge_e": -0.92, "cell's_moment_μB": 0, "highest_filled_level": {"over_the_film's_valence_edge_eV": 2.5, "share_on_the_guest": 0.53}, "atoms_within_3.6_Å_of_the_guest_xyz": "O 1.18 -0.75 -1.52; O -1.60 0.85 1.05; Al 0.91 -2.14 -0.22; O -0.97 0.78 -2.02; Al -0.63 -1.03 -2.26; Al -0.37 2.08 1.54; Al 0.82 -0.28 2.58; O 1.14 1.43 2.12; Mg 2.29 0.90 -1.38; Mg -2.55 0.82 -0.90; O -0.36 -2.71 -1.43; O -0.88 -1.08 2.86; Al -1.27 -2.38 1.69; O -2.50 -1.90 0.57; O 0.29 -3.16 1.24; Al -2.09 0.38 2.79; Al -0.09 1.86 -3.02; O -2.40 -1.33 -2.30; O -0.48 3.50 0.61"}}}, "0": {"mean_from_its_crystal_eV": {"r²SCAN": 3.39, "r²SCAN+rVV10": 3.33, "PBEsol": 3.49}, "mean_from_the_free_atom_eV": {"r²SCAN": -2.02, "r²SCAN+rVV10": -2.46, "PBEsol": -3.18, "HSE06": -1.38, "DD-PBE0": -1.15}, "r²SCAN_lowest_sites": {"cell 1": {"from_its_crystal_eV": 3.65, "film's_bonds_changed": "none", "neighbours_Å": "O 2.09, O 2.14, O 2.43, Al 2.59", "guest's_Bader_charge_e": -0.17, "cell's_moment_μB": 1.0, "guest's_Hirshfeld_moment_μB": 0.85, "highest_filled_level": {"over_the_film's_valence_edge_eV": 2.41, "share_on_the_guest": 0.8}, "lowest_empty_level": {"over_the_film's_valence_edge_eV": 3.83, "share_on_the_guest": 0.67}, "atoms_within_3.6_Å_of_the_guest_xyz": "O 0.58 2.00 -0.24; O -0.86 -1.42 1.35; O -1.77 -1.11 -1.24; Al -0.85 1.99 -1.38; Al 2.27 -1.04 -0.70; O 2.37 -1.08 1.18; Al -1.14 -0.23 2.67; O -2.40 1.71 -0.29; Al -2.97 0.11 -0.75; Mg -0.12 2.71 1.45; Mg 0.92 -2.13 2.03; Al -2.08 -2.26 0.36; Al 2.32 2.11 -0.44; O 2.90 0.66 -1.15; O -1.15 1.51 2.60; O -1.55 1.00 -2.70; O 1.58 -2.87 -0.66; O 1.85 -1.27 -2.51; Al -1.32 -0.78 -3.02"}, "cell 2": {"from_its_crystal_eV": 3.12, "film's_bonds_changed": {"made": {"Mg–O": 1}}, "neighbours_Å": "O 2.08, O 2.14, O 2.24, Al 2.42, O 2.50", "guest's_Bader_charge_e": -0.28, "cell's_moment_μB": 1.0, "guest's_Hirshfeld_moment_μB": 0.68, "highest_filled_level": {"over_the_film's_valence_edge_eV": 1.92, "share_on_the_guest": 0.54}, "lowest_empty_level": {"over_the_film's_valence_edge_eV": 3.46, "share_on_the_guest": 0.54}, "atoms_within_3.6_Å_of_the_guest_xyz": "O 1.12 -0.90 -1.50; O -1.68 0.75 1.09; O -1.03 0.57 -1.91; Al 0.85 -2.25 -0.22; O 0.98 1.06 2.04; Al -0.49 1.96 1.64; Al -0.73 -1.22 -2.23; Mg 2.28 0.75 -1.40; Mg -2.64 0.71 -0.80; Al 0.77 -0.44 2.93; O -0.45 -2.84 -1.37; O -0.89 -1.18 2.85; O -2.54 -2.02 0.61; Al -1.35 -2.53 1.76; Al -0.17 1.70 -2.91; O 0.23 -3.21 1.28; O -0.53 3.37 0.69; Al -2.16 0.23 2.83; O 3.56 0.33 0.14"}}}, "+1": {"mean_from_its_crystal_eV": {"r²SCAN": 3.02, "r²SCAN+rVV10": 2.92, "PBEsol": 3.62}, "mean_from_the_free_atom_eV": {"r²SCAN": -2.39, "r²SCAN+rVV10": -2.86, "PBEsol": -3.05, "HSE06": -2.11, "DD-PBE0": -2.27}, "r²SCAN_lowest_sites": {"cell 1": {"from_its_crystal_eV": 3.2, "charge_correction_in_that_eV": 0.21, "film's_bonds_changed": {"broken": {"Mg–O": 1}}, "neighbours_Å": "O 2.16, O 2.19, O 2.29, Al 2.50, O 2.56", "guest's_Bader_charge_e": 0.47, "cell's_moment_μB": 2.0, "guest's_Hirshfeld_moment_μB": 1.63, "highest_filled_level": {"over_the_film's_valence_edge_eV": 0.78, "share_on_the_guest": 0.78}, "lowest_empty_level": {"over_the_film's_valence_edge_eV": 2.77, "share_on_the_guest": 0.77}, "atoms_within_3.6_Å_of_the_guest_xyz": "O -1.05 -1.05 1.57; O 0.31 2.17 0.03; O -1.89 -0.79 -1.03; Al 2.28 -0.84 -0.57; O 2.09 -0.70 1.31; Al -1.04 2.34 -1.16; O 2.61 0.93 -0.92; O 1.43 -2.56 -0.47; Mg 0.75 -1.84 2.28; Al -2.25 -1.98 0.60; O 1.72 -0.98 -2.33; Al 2.07 2.40 -0.22; Al -3.13 0.40 -0.56; O -2.53 1.97 -0.06; O -1.64 1.29 -2.44; Al -1.34 0.06 2.94; Al -1.48 -0.48 -2.83; Mg -0.31 3.01 1.68; Mg 1.93 1.05 -2.78; O -1.32 1.78 2.81; Al 0.84 -2.59 -2.34"}, "cell 2": {"from_its_crystal_eV": 2.83, "charge_correction_in_that_eV": 0.2, "film's_bonds_changed": "none", "neighbours_Å": "O 2.30, O 2.31, O 2.35, O 2.44", "guest's_Bader_charge_e": 0.6, "cell's_moment_μB": 2.0, "guest's_Hirshfeld_moment_μB": 1.72, "highest_filled_level": {"over_the_film's_valence_edge_eV": 1.1, "share_on_the_guest": 0.87}, "lowest_empty_level": {"over_the_film's_valence_edge_eV": 2.9, "share_on_the_guest": 0.85}, "atoms_within_3.6_Å_of_the_guest_xyz": "O 0.28 0.38 2.25; O 1.85 1.40 0.03; O -0.68 -0.18 -2.24; O -2.36 0.61 -0.05; Al -2.09 0.76 -1.78; Mg -2.79 -1.34 0.22; Mg 2.24 0.88 1.97; O 1.94 -0.03 -2.52; Al -0.92 -0.72 3.00; Al -0.83 -1.94 -2.54; O -2.00 -1.75 1.98; Al 2.75 1.09 -1.52; Al 1.27 3.08 0.06; O 0.49 -2.83 -1.81; Al -0.27 2.17 2.62; O -2.20 -2.29 -1.37; O -0.08 3.26 1.18; O -2.00 1.66 2.42; Al -2.80 2.03 0.93"}}}, "+2": {"mean_from_its_crystal_eV": {"r²SCAN": 3.69, "r²SCAN+rVV10": 3.55, "PBEsol": 3.71}, "mean_from_the_free_atom_eV": {"r²SCAN": -1.72, "r²SCAN+rVV10": -2.24, "PBEsol": -2.97, "HSE06": -1.73, "DD-PBE0": -1.93}, "r²SCAN_lowest_sites": {"cell 1": {"from_its_crystal_eV": 3.9, "charge_correction_in_that_eV": 0.82, "film's_bonds_changed": {"broken": {"Mg–O": 1}}, "neighbours_Å": "O 2.02, O 2.06, O 2.17, O 2.27, Al 2.44, O 2.46", "guest's_Bader_charge_e": 0.89, "cell's_moment_μB": 1.0, "guest's_Hirshfeld_moment_μB": 0.81, "highest_filled_level": {"over_the_film's_valence_edge_eV": -0.16, "share_on_the_guest": 0.72}, "lowest_empty_level": {"over_the_film's_valence_edge_eV": 1.67, "share_on_the_guest": 0.74}, "atoms_within_3.6_Å_of_the_guest_xyz": "O -1.08 -0.53 1.62; O -1.81 -0.32 -0.93; O 1.08 -0.20 -1.88; O 1.88 -0.13 1.27; Al 2.36 -0.32 -0.51; O 0.33 2.44 0.08; O 1.60 -2.15 -0.51; Al -2.29 -1.57 0.72; Mg 0.72 -1.40 2.41; Al 0.73 -2.10 -2.22; Al -1.02 2.78 -1.06; Al -1.47 -0.02 -2.78; Al -3.11 0.86 -0.50; O 2.84 1.40 -0.93; O -1.64 1.73 -2.34; Al -1.37 0.53 3.03; O -2.49 2.40 0.05; Al 2.08 2.78 -0.16; O -1.84 -2.94 -0.31; O -0.94 -1.74 -2.96"}, "cell 2": {"from_its_crystal_eV": 3.48, "charge_correction_in_that_eV": 0.73, "film's_bonds_changed": {"broken": {"Mg–O": 4}, "made": {"Mg–O": 5}}, "neighbours_Å": "O 2.02, O 2.04, O 2.08, O 2.22, O 2.62, Mg 2.97", "guest's_Bader_charge_e": 0.93, "cell's_moment_μB": 1.0, "guest's_Hirshfeld_moment_μB": 0.83, "highest_filled_level": {"over_the_film's_valence_edge_eV": 0.26, "share_on_the_guest": 0.74}, "lowest_empty_level": {"over_the_film's_valence_edge_eV": 1.68, "share_on_the_guest": 0.75}, "atoms_within_3.6_Å_of_the_guest_xyz": "O 1.67 0.94 0.65; O -0.86 1.56 0.98; O -2.02 -0.48 -0.14; O 1.35 -1.61 -0.71; O -0.44 0.35 -2.56; Al -2.51 1.29 0.21; Mg 0.76 2.76 0.49; Mg 1.36 0.40 2.61; Mg -0.46 -2.07 2.08; O -0.65 -0.20 2.94; Al 2.20 -2.08 0.78; O 1.47 -1.60 2.27; Al -0.90 2.05 -2.32; O 0.45 2.92 -1.51; Al 3.34 0.63 0.24; O -2.28 2.35 -1.23; Al -1.51 1.43 2.81; Al 0.47 -3.30 -1.04; Al -3.17 -1.57 0.64"}}}, "+3": {"mean_from_its_crystal_eV": {"r²SCAN": 4.71, "r²SCAN+rVV10": 4.52, "PBEsol": 4.15}, "mean_from_the_free_atom_eV": {"r²SCAN": -0.69, "r²SCAN+rVV10": -1.27, "PBEsol": -2.52, "HSE06": -0.92, "DD-PBE0": -1.12}, "r²SCAN_lowest_sites": {"cell 1": {"from_its_crystal_eV": 5.04, "charge_correction_in_that_eV": 1.4, "film's_bonds_changed": {"broken": {"Mg–O": 6}, "made": {"Mg–O": 5}}, "neighbours_Å": "O 1.99, O 2.04, O 2.06, O 2.12, O 2.15, O 2.31", "guest's_Bader_charge_e": 1.32, "cell's_moment_μB": 0, "highest_filled_level": {"over_the_film's_valence_edge_eV": -0.36, "share_on_the_guest": 0.65}, "lowest_empty_level": {"over_the_film's_valence_edge_eV": 1.77, "share_on_the_guest": 0.61}, "atoms_within_3.6_Å_of_the_guest_xyz": "O 0.52 0.00 1.92; O 0.03 -0.30 -2.01; O 1.33 -1.57 -0.18; O 1.51 1.44 -0.35; O -1.28 -1.46 0.92; O -1.55 1.71 0.04; Al -0.30 1.48 2.36; Al 0.08 -1.75 2.25; Mg 1.69 0.73 -2.21; Mg 0.58 -2.17 -1.90; O -2.53 -0.73 -1.58; Al -2.81 1.05 -1.18; Al 2.88 1.17 0.88; O 0.33 2.95 1.57; Al -1.38 -0.15 -3.06; Al 1.11 3.19 0.00; Al 2.59 -1.96 0.94; O -2.03 1.04 2.70; O -1.86 1.54 -2.65"}, "cell 2": {"from_its_crystal_eV": 4.39, "charge_correction_in_that_eV": 1.17, "film's_bonds_changed": {"broken": {"Al–O": 2, "Mg–O": 12}, "made": {"Al–O": 5, "Mg–O": 11}}, "neighbours_Å": "O 2.00, O 2.05, O 2.07, O 2.07, O 2.09, O 2.10", "guest's_Bader_charge_e": 1.27, "cell's_moment_μB": 0, "highest_filled_level": {"over_the_film's_valence_edge_eV": -0.07, "share_on_the_guest": 0.6}, "lowest_empty_level": {"over_the_film's_valence_edge_eV": 2.39, "share_on_the_guest": 0.57}, "atoms_within_3.6_Å_of_the_guest_xyz": "O 1.88 0.37 -0.59; O 0.02 1.20 1.66; O -0.15 1.85 -0.92; O 0.85 -1.87 0.25; O -1.58 -0.76 1.14; O -0.41 -0.57 -1.98; Al 2.11 -1.60 -1.02; Mg -2.21 1.62 -0.86; Al -0.15 1.08 -2.72; Al -2.69 -1.30 -0.07; Al 1.78 2.18 -1.12; Al 1.32 0.71 2.70; Al -0.88 -1.35 2.70; Al -1.56 1.97 2.14; Al 3.43 0.46 0.40; O -2.11 -2.56 -1.07; O -3.33 -0.08 -1.18; O 0.54 -0.63 3.46; Al -1.34 -2.00 -2.62; Al 0.42 -3.39 1.06"}}}}, "run_times": ["the guest's starting places, by geometry alone, 2 runs: 7 to 9 s each on 4 vCPUs (Intel Xeon).", "relaxations with a learned potential, and not DFT, 20 runs (106 atoms): 7 to 17 s each on one shared H100.", "relaxations at each charge, in r²SCAN at the searches' cutoff, in our DFT code, 2 runs (106 atoms): 221 to 235 s each on one H100.", "relaxations at each charge, in r²SCAN at the searches' cutoff, in our DFT code, 10 runs (106 atoms): 236 to 1,003 s each on 4 vCPUs (AMD EPYC 9755).", "single points in r²SCAN, then r²SCAN+rVV10, then PBEsol, with the search for lower states, in our DFT code, 12 runs (105 to 106 atoms): 49 to 233 s each on 8 vCPUs (AMD EPYC, AMD EPYC 9755).", "single points in HSE06, then DD-PBE0, with the search for lower states, in our DFT code, 2 runs (105 atoms): 14 to 19 s each on one H200.", "relaxations of the film with the guest taken out, in r²SCAN at the searches' cutoff, in our DFT code, 3 runs (105 atoms): 185 to 342 s each on 4 vCPUs (AMD EPYC 9755).", "single points in r²SCAN, with the search for lower states, in our DFT code, 3 runs (105 atoms): 84 to 86 s each on 8 vCPUs (AMD EPYC 9755).", "single points in HSE06, then DD-PBE0, with the search for lower states, in our DFT code, 10 runs (106 atoms): 26 to 46 s each on one H100.", "the free atom in r²SCAN, in our DFT code (1 atoms): 34 s on 8 vCPUs (AMD EPYC).", "the free atom in r²SCAN+rVV10, in our DFT code (1 atoms): 91 s on 8 vCPUs (Intel Xeon).", "the free atom in PBEsol, in our DFT code (1 atoms): 21 s on 8 vCPUs (AMD EPYC).", "the free atom in HSE06, in our DFT code (1 atoms): 59 s on 8 vCPUs (Intel Xeon).", "the free atom in DD-PBE0, in our DFT code (1 atoms): 56 s on 8 vCPUs (AMD EPYC).", "the guest's own crystal, relaxed in r²SCAN, in our DFT code (1 atoms): 12 s on 8 vCPUs (AMD EPYC).", "the guest's own crystal, relaxed in r²SCAN+rVV10, in our DFT code (1 atoms): 25 s on 8 vCPUs (Intel Xeon).", "the guest's own crystal, relaxed in PBEsol, in our DFT code (1 atoms): 13 s on 8 vCPUs (AMD EPYC)."]}